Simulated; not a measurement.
{"formula": "Ba2MgWO6", "space_group": "Fm-3m", "property": "Seebeck coefficient against doping and temperature", "of": {"carriers": "holes"}, "method": {"name": "Boltzmann equation at a constant relaxation time, on r²SCAN's bands with spin–orbit coupling", "program": "The DFT code and BoltzTraP2 26.3.1"}, "notes": ["BoltzTraP2 interpolated the bands from 59 k-points that symmetry leaves distinct, and misses further points near the edges by about 1 meV.", "Each mass is that of one parabolic band with as many holes and the same conductivity or Seebeck coefficient.", "While one sign of carrier conducts, the coefficient depends on how the relaxation time changes with energy, and not on its length. The second set of values has scattering in proportion to the density of states, which in doped crystals missed measurements by more, nearly always falling short, and sometimes had the wrong sign.", "Doping only moves the Fermi level in the static crystal's bands, which is crude at 10²¹ per cm³. Phonon drag and polarons are left out, and whether the crystal can be so doped or so heated isn't calculated.", "The remaining notes are on the crystal's structure and ground state.", "In a wide-gap oxide of Ti, V, Nb, Ta, Mo or W, the gap in r²SCAN is typically 0 to 15% below the measured edge of absorption, by our tests."], "caution": "Some of these results are doubtful; see the notes after them.", "values": {"net_doping_per_cm3": [1e+18, 1e+19, 1e+20, 1e+21], "seebeck_coefficient_microvolt_per_K": {"300 K": [756, 558, 361, 174], "600 K": [827, 629, 431, 234], "900 K": [860, 662, 464, 266]}, "seebeck_coefficient_with_scattering_by_density_of_states_microvolt_per_K": {"300 K": [694, 497, 304, 143], "600 K": [797, 599, 401, 211], "900 K": [836, 637, 439, 242]}, "conductivity_over_relaxation_time_1e18_per_ohm_m_s": {"300 K": [0.012, 0.12, 1.2, 12], "600 K": [0.011, 0.11, 1.1, 11], "900 K": [0.01, 0.1, 1.0, 10]}, "fermi_level_below_the_valence_band_top_eV": {"300 K": [-0.16, -0.1, -0.04, 0.04], "600 K": [-0.37, -0.25, -0.13, 0.0], "900 K": [-0.61, -0.43, -0.25, -0.06]}, "conductivity_mass_in_electron_masses": {"300 K": [2.3, 2.3, 2.3, 2.3], "600 K": [2.5, 2.5, 2.5, 2.5], "900 K": [2.7, 2.7, 2.7, 2.8]}, "seebeck_mass_in_electron_masses": {"300 K": [7.6, 7.6, 7.7, 7.6], "600 K": [6.6, 6.6, 6.6, 6.4], "900 K": [5.7, 5.7, 5.7, 5.5]}, "highest_power_factor_over_relaxation_time_1e10_W_per_m_K2_s": {"300 K": 36, "600 K": 62, "900 K": 72}, "doping_at_that_power_factor_per_cm3": {"300 K": 1e+21, "600 K": 1e+21, "900 K": 1e+21}, "seebeck_coefficient_at_that_power_factor_microvolt_per_K": {"300 K": 174, "600 K": 234, "900 K": 266}, "gap_of_these_bands_eV": 3.3}, "structure": {"cell": {"a": 8.113}, "sites": [["Ba", "8c", 0.25, 0.25, 0.25], ["Mg", "4a", 0, 0, 0], ["W", "4b", 0.5, 0.5, 0.5], ["O", "24e", 0.262, 0, 0]], "relaxed_in": "r²SCAN", "starting_structure": "a measured one from the Crystallography Open Database"}, "ground_state": {"method": "r²SCAN", "program": "dft", "energy_above_hull_meV_per_atom": 0, "magnetic_order": "none"}, "notes_on_the_results": {"notes": ["The bands have a gap of 3.30 eV, against a gap of 3.33 eV without spin–orbit coupling.", "Within 0.3 eV of their top, the valence bands have maxima at Γ (one valley, shared by 2 bands), at Γ (one valley, 0.02 eV lower) and at Γ (one valley, shared by 2 bands, 0.26 eV lower).", "The highest power factor is sought among the dopings of 10¹⁷ to 10²¹ per cm³ that give the coefficient the carriers' own sign, and leave the Fermi level within 0.5 eV of the gap. At 300, 600 and 900 K it is still rising at one of those limits."], "on_the_method": {"known_error": "In our only tests with gaps over 1 eV in r²SCAN, on three oxides and TiCoSb, whose gaps reach 2.2 eV, it fell short of all 14 measured coefficients, typically by a third."}}, "run_times": {"this_property": ["r²SCAN+SOC single point with band energies (10 atoms, 4×4×4 k-mesh, bands at 20 k-points): 19 s on 4 vCPUs (AMD EPYC).", "r²SCAN+SOC single point with band energies (10 atoms, 4×4×4 k-mesh, bands at 67 k-points): 13 s on 16 vCPUs (AMD EPYC).", "BoltzTraP2, band interpolation and Boltzmann transport (10 atoms, 12 bands, 59 irreducible k-points): 7 s on 4 vCPUs (AMD EPYC).", "BoltzTraP2, band interpolation and search for valleys (10 atoms, 12 bands, 59 irreducible k-points): 3 s on 4 vCPUs (AMD EPYC).", "Together these used 5.4 vCPU-minutes."]}}